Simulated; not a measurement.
{"title": "GeF₂ leaving (*Ge)GeF₃, on Ge(111), with one H on each top Ge atom", "sort": "elimination of a divalent product", "process": "chemical etching, by neutral molecules or atoms in a vacuum, with no ions, light or solvent", "equation": "(*Ge)GeF₃ → *GeF + GeF₂(g)", "notation": "A star marks an atom that is bound to the rest of the solid, a dot a dangling bond, and (g) one molecule or atom in the gas.", "surface": "Ge(111), with one H on each top Ge atom. In place of one H, a further Ge atom with F, F and F was bound to the surface.", "series": [{"series": "A surface atom hands back one end group and leaves with two (the surface: Ge(111), with one H on each top Ge atom; the site: 1; the atom's bonds to the solid: 1; the added atom: Ge; the group that moves: F)", "what_changes": "the atom's end groups", "here": "F₃"}, {"series": "A surface atom hands back one end group and leaves with two (the surface: Ge(111), with one H on each top Ge atom; the site: 1; the atom's end groups: X₃; the atom's bonds to the solid: 1; the added atom: Ge; the group that moves: X)", "what_changes": "the halogen X", "here": "F"}], "method": {"slab": "The slab was cut from the bulk crystal, with 3 bilayers and an H-capped back. The lowest bilayer and its H are held. For this record DFT relaxed all but the 27 held atoms of the slab's 75 (Ge₅₅H₁₇F₃), in a periodic cell of 12.00 by 12.00 Å at 120° (1.25 nm²) that is 25 Å high. The cell's sides and the held atoms' places were set beforehand, with our DFT code, another plane-wave PAW code.", "dft": "Plane-wave PAW DFT in VASP 6.6.1, with a cutoff of 500 eV, a 2×2 mesh of k-points shifted from Γ by 0.5 and 0.5 of a step, Gaussian smearing of 0.01 eV and a dipole correction. Each gas is one molecule in a box, at the same cutoff. The PAW datasets are VASP's F_GW_new, Ge_GW, Ge_d and H_GW, whose projectors are applied in real space on slabs. Of an element's two, the one with the d shell as valence is for its atoms in the bonds that the search named, those that leave, those bound to N, O or F before the step, and a gas's. Structures were converged on r²SCAN+rVV10's own forces, to 0.045 eV/Å unless a doubt says otherwise, by our optimiser, in which a learned potential only chooses the next point. Each energy is then a single point from a fresh start, with its total moment held at a whole number. Where a closed shell on a slab had orbitals that polarise easily, or a narrow gap, a start with opposed moments was tried too, and a triplet if that won, if the gap was narrow or, in r²SCAN+rVV10, if one atom had filled and empty levels close together. A molecule with a small gap was tried at other total moments. Other methods began from r²SCAN+rVV10's moments, and on a slab kept an open shell's total. The lowest state is given, and that search can miss a lower one. The values in HSE06-D3(BJ), rev-vdW-DF2 and RPBE are such single points on r²SCAN+rVV10's structures, and not those methods' own minima or saddles. RPBE has no dispersion term, so can put a state that dispersion binds, as it does a large adsorbed molecule, far too high. Short launches in RPBE start each run, seed its spins, and print the charges of r²SCAN+rVV10's orbitals, which they then hold still. Their energies and forces, of which VASP can warn, aren't used. HSE06's exact exchange is on VASP's coarser grid (PRECFOCK = Fast), which by an estimate puts about 1% of such cases off by 0.02 to 0.05 eV, or over 10% of a small value.", "search": "Paths were searched with the potential PET-MAD (PET-MAD-S 1.6, learned from r²SCAN without spin), with D3(BJ) added. From 3 choices of reacting atoms it relaxed 112 poses with the bonds half made, tried to climb from 16 of them to saddles, and drove the bonds from 10 other starts, and found 10 paths, repeats included. 4 of the lowest paths were then tried in DFT. The record gives the lowest, preferring those without side reactions. Each saddle has a negative curvature in DFT, and was followed down on both sides. A lower path, or another reaction altogether, may exist. Beside those counts, a second search from 37 new starts, with another learned potential, offered DFT two further paths. The lowest product was also sought by a second search, from new starts.", "clusters": "A value “on a cluster” is the slab's in HSE06-D3(BJ), plus the named method's less HSE06-D3(BJ)'s on H9F3Ge5, which is cut from each structure around the reacting atoms, with H on its 9 cut bonds. A gas is its own cluster. Those runs are PySCF's, all-electron and scalar-relativistic (X2C), with density fitting and no counterpoise correction. The functionals are in x2c-TZVPPall with added diffuse functions, and the VV10 and rVV10 terms are evaluated on densities that were converged without them. Whatever the cluster leaves out, such as most of a molecule's binding by dispersion, stays the hybrid's. As a test of the cut, the change from r²SCAN+rVV10 to HSE06-D3(BJ) in the barrier differs by 0.06 eV between cluster and slab, or 5% of that value. In six steps of deposition, ωB97M-V's values on a cluster lay a mean 0.07 eV (6%) from its values on the whole slab in our DFT code, mostly binding more, and 0.19 eV (25%) for one adsorption.", "zero_point_terms": "They are harmonic, from the vibrations of 8 atoms at and around the reacting bonds, with all the others held. DFT's are from central differences of 0.03 Å, which soften the turning of an X–H, so that a free H₂'s or HF's reads up to about 200i cm⁻¹. "}, "known_errors": ["Against seven measured activation energies of eliminations from silanes, halodisilanes and germanes in the gas, r²SCAN+rVV10 with zero-point terms was off by 0.18 eV on average (8%), and missed our mark on the changes between like reactions (0.28 eV off, or about 100% of their mean size). On those molecules ωB97M-V (7%) and CCSD(T) (5%) met our marks. Taking SiF₂, SiCl₂, GeCl₂ or GeBr₂ out of a whole dimer on a perfect (100) terrace needed about twice the energy that their measured desorption temperatures imply (2.1 eV or 93% more, for an assumed prefactor of 10¹⁴ per second), which missed our mark, so a real face probably loses them by another route. These checks, and any counts of repeated searches, are from calculations in our DFT code, another code. The quickest 26 of 28 steps that were searched afresh in both codes had the same sort of outcome, though in one a search found only a part of the path. Their r²SCAN+rVV10 barriers and other energies differed by a mean 0.018 eV (under 2%), and by at most 0.05 eV but for two reaction energies (0.13 and 0.28 eV), whose searches probably found different products. The other 2 weren't compared.", "In a random 44 steps with a whole barrier, a harder search from another seed moved that by a mean 0.04 eV (3%), and lowered no highest saddle by over 0.05 eV, but in two it found only a barrier 0.3 or 0.5 eV (5 or 48%) higher. Of eight with a partial or stray path, it lowered one by 1.05 eV (75% of those barriers' mean). Of 11 with no barrier, it gave a saddle in one. ", "Energies are electronic ones, extrapolated to no smearing, with no zero-point, thermal or entropy terms and no spin–orbit coupling. They hold for this slab and coverage, and the slab's size wasn't varied for this case."], "reacting_bonds": {"mechanism_searched": "The reacting Ge atom hands F to the Ge atom below it, and leaves.", "site_and_mechanism": "directly", "bonds_to_form": ["Ge46–F75"], "bonds_to_break": ["Ge72–F75", "Ge72–Ge46"]}, "outcome": "One saddle was found on the path. After that the new bonds are made, but what leaves had to be dragged off, and fell back when it was let go, so the path's end is no minimum. The step's largest rise is from the surface before the step to the products apart.", "values": [{"quantity": "barrier", "definition": "The energy of the saddle less that of the surface before the step.", "eV": {"r²SCAN+rVV10": 1.1, "HSE06-D3(BJ)": 1.25, "rev-vdW-DF2": 0.88, "RPBE": 1.0, "ωB97M-V on a cluster": 1.15}, "agreement": "The slab's 3 methods with dispersion span 0.37 eV, or 34% of r²SCAN+rVV10's value.", "zero_point_term_to_add_eV": {"r²SCAN+rVV10": -0.03}}, {"quantity": "largest rise", "definition": "Each method's own largest rise from one state to a later one, between the reactants and the products, among the states that it calculated. In r²SCAN+rVV10 it's from the surface before the step to the products apart.", "eV": {"r²SCAN+rVV10": 1.21, "HSE06-D3(BJ)": 1.28, "rev-vdW-DF2": 0.88, "RPBE": 1.0, "ωB97M-V on a cluster": 1.15}, "agreement": "The slab's 3 methods with dispersion span 0.40 eV, or 33% of r²SCAN+rVV10's value.", "zero_point_term_to_add_eV": {"r²SCAN+rVV10": -0.05}}, {"quantity": "reaction energy", "definition": "The energy of the products apart less that of the surface before the step. It's negative where the step releases energy. The surface after was relaxed from this path's end, and may not be in its lowest form.", "eV": {"r²SCAN+rVV10": 1.21, "HSE06-D3(BJ)": 1.28, "rev-vdW-DF2": 0.87, "RPBE": 0.46, "ωB97M-V on a cluster": 1.04}, "agreement": "The slab's 3 methods with dispersion agree on the sign, and span 0.41 eV, or 34% of r²SCAN+rVV10's value. RPBE, without dispersion, has the same sign as r²SCAN+rVV10.", "zero_point_term_to_add_eV": {"r²SCAN+rVV10": -0.05}}], "rate_constants": {"about": "log₁₀ of rates in s⁻¹ over one saddle at one site, by harmonic transition-state theory. Each takes its method's energies, and r²SCAN+rVV10's quantum vibrations of the atoms that the zero-point terms cover, with those under 50 cm⁻¹ raised to that. The spread is that of the methods with dispersion. It isn't the whole error, since tunnelling, other paths, anharmonic motion and the other atoms' entropy are left out. None is given where a barrier is too low for the theory, or from a molecule that the method binds by under 3kT. They haven't been checked against measurements, and aren't rates of growth or etching.", "tables": [{"of": "From the surface before the step over the saddle. The products lie above this saddle, so the whole step can be far slower.", "rates": [{"celsius": 25, "log10_per_second": {"r²SCAN+rVV10": -5.4, "HSE06-D3(BJ)": -7.9, "rev-vdW-DF2": -1.7, "RPBE": -3.6, "ωB97M-V on a cluster": -6.3}, "spread_in_decades": 6.2}, {"celsius": 250, "log10_per_second": {"r²SCAN+rVV10": 2.5, "HSE06-D3(BJ)": 1.1, "rev-vdW-DF2": 4.6, "RPBE": 3.5, "ωB97M-V on a cluster": 2.0}, "spread_in_decades": 3.5}, {"celsius": 600, "log10_per_second": {"r²SCAN+rVV10": 6.7, "HSE06-D3(BJ)": 5.9, "rev-vdW-DF2": 8.0, "RPBE": 7.3, "ωB97M-V on a cluster": 6.4}, "spread_in_decades": 2.1}]}]}, "notes": ["Where two minima follow each other on the path, the saddle between them wasn't located. They can differ in conformation or in bonding.", "A separate search over sites and conformers found no product of this equation alone that lies more than 0.05 eV below this path's."], "states": {"about": "All of these are r²SCAN+rVV10's, unless a key names another method. An atom's number is its place in the cell, and a bonded neighbour is any atom within about 1.3 times the sum of the covalent radii, which at a saddle can be a mere contact. Energies count from the surface before the step, with any arriving gas far away. An imaginary wavenumber is from DFT's curvature along a direction that the optimiser's model gave, so its size is roughly a lower limit. A slab's gap and edges are those of the whole thin slab at its k-points, surface states and underside included, so they aren't the material's own. Those points omit Γ, so they can overstate even the slab's gap, and serve only to compare states. Where a molecule has no bound empty level, its LUMO is a state of its box. The dipole is the whole cell's, and is positive where its positive end is on top. Bader's charges are left out where their basins were doubtful, and on a slab with covalent bonds between like atoms, where their signs can mislead. Hirshfeld's are on another scale, and are usually several times smaller. ", "in_order": [{"state": "the surface before the step", "is": "a minimum", "energy_eV": 0.0, "lengths_Å": {"Ge46–F75": 3.52, "Ge72–F75": 1.73, "Ge72–Ge46": 2.41}, "bonded_neighbours_Å": {"Ge46": "Ge72 2.41, Ge39 2.44, Ge40 2.44, Ge37 2.44", "Ge72": "F75 1.73, F74 1.73, F73 1.73, Ge46 2.41", "F75": "Ge72 1.73"}, "hirshfeld_charges_e": {"Ge46": 0.01, "Ge72": 0.5, "F75": -0.23}, "gap_eV": {"r²SCAN+rVV10": 1.48, "HSE06-D3(BJ)": 1.82}, "band_edges_from_the_vacuum_eV": {"r²SCAN+rVV10": {"highest_filled": -5.56, "lowest_empty": -4.08}, "HSE06-D3(BJ)": {"highest_filled": -5.75, "lowest_empty": -3.93}}, "dipole_e_Å": -0.6}, {"state": "the path's start", "is": "a minimum", "energy_eV": 0.0, "lengths_Å": {"Ge46–F75": 3.48, "Ge72–F75": 1.73, "Ge72–Ge46": 2.41}}, {"state": "the saddle", "is": "a saddle", "energy_eV": 1.1, "lengths_Å": {"Ge46–F75": 2.22, "Ge72–F75": 1.9, "Ge72–Ge46": 2.72}, "angles_deg": {"Ge72–F75–Ge46": 82, "Ge72–Ge46–F75": 44}, "bonded_neighbours_Å": {"Ge46": "F75 2.22, Ge39 2.43, Ge37 2.44, Ge40 2.45", "Ge72": "F74 1.74, F73 1.76, F75 1.90", "F75": "Ge72 1.90, Ge46 2.22"}, "hirshfeld_charges_e": {"Ge46": 0.12, "Ge72": 0.4, "F75": -0.21}, "gap_eV": {"r²SCAN+rVV10": 1.21, "HSE06-D3(BJ)": 1.58}, "dipole_e_Å": -0.74}, {"state": "intermediate 1", "is": "a minimum", "energy_eV": 0.34, "lengths_Å": {"Ge46–F75": 1.9, "Ge72–F75": 2.06, "Ge72–Ge46": 3.53}}, {"state": "the path's end", "is": "no minimum, but the point to which the atoms were dragged", "energy_eV": 0.93, "lengths_Å": {"Ge46–F75": 1.79, "Ge72–F75": 3.22, "Ge72–Ge46": 4.94}}, {"state": "the surface after the step", "is": "a minimum", "lengths_Å": {"Ge46–F75": 1.77}, "bonded_neighbours_Å": {"Ge46": "F75 1.77, Ge40 2.44, Ge39 2.44, Ge37 2.44", "F75": "Ge46 1.77"}, "hirshfeld_charges_e": {"Ge46": 0.17, "F75": -0.26}, "gap_eV": {"r²SCAN+rVV10": 1.48, "HSE06-D3(BJ)": 1.81}, "band_edges_from_the_vacuum_eV": {"r²SCAN+rVV10": {"highest_filled": -4.99, "lowest_empty": -3.51}, "HSE06-D3(BJ)": {"highest_filled": -5.17, "lowest_empty": -3.36}}, "dipole_e_Å": -0.22}, {"state": "the leaving gas", "is": "a molecule of GeF₂", "bonded_neighbours_Å": {"Ge72": "F73 1.75, F74 1.75"}, "hirshfeld_charges_e": {"Ge72": 0.52}, "homo_lumo_gap_eV": {"r²SCAN+rVV10": 4.81, "HSE06-D3(BJ)": 5.7}}]}, "structures": {"about": "Positions in Å of the reacting groups and the atoms that hold them, with the vacuum along +z. The minima and saddles are r²SCAN+rVV10's. The slab is periodic in its plane, so two bonded atoms may be printed a cell apart.", "the path's start": "Ge37 1.96 8.10 14.04; Ge39 4.00 4.57 14.05; Ge40 6.04 8.10 14.04; Ge46 4.00 6.93 14.70; Ge72 3.95 6.87 17.11; F73 5.20 5.90 17.83; F74 4.10 8.40 17.91; F75 2.49 6.21 17.75", "the saddle": "Ge37 1.97 8.10 14.05; Ge39 4.01 4.55 14.06; Ge40 6.04 8.10 14.06; Ge46 4.00 6.90 14.69; Ge72 4.68 6.37 17.27; F73 4.26 4.80 17.94; F74 4.63 7.36 18.71; F75 2.94 6.78 16.64", "the surface after the step": "Ge37 1.98 8.09 14.06; Ge39 4.00 4.59 14.06; Ge40 6.03 8.09 14.06; Ge46 4.01 6.93 14.76; F75 4.01 6.93 16.53"}, "run_times": ["relaxations with the learned potential PET-MAD and D3(BJ) (75 atoms): 36 s on 8 vCPUs (AMD EPYC).", "search for the step's paths with the learned potential PET-MAD and D3(BJ) (75 atoms): 918 s on 16 vCPUs (AMD EPYC).", "starts for a second search with the learned potential PET-MAD and D3(BJ) (75 atoms): 234 s on 8 vCPUs (Intel Xeon).", "searches for saddles and their ends with a learned potential, and not DFT (75 atoms): 44 s on one shared H100.", "single points on a second search's paths with the learned potential PET-MAD and D3(BJ) (75 atoms): 32 s on 4 vCPUs (AMD EPYC).", "search for the lowest product with the learned potential PET-MAD and D3(BJ) (75 atoms): 87 s on 16 vCPUs (Intel Xeon).", "first guesses at the step's saddles with the learned potential PET-MAD and D3(BJ) (75 atoms): 198 s on 16 vCPUs (Intel Xeon).", "relaxations with a learned potential, and not DFT (72 atoms): 18 s on one shared H100.", "checks of the proposed structures with the learned potential PET-MAD and D3(BJ) (75 atoms): 18 s on 8 vCPUs (AMD EPYC).", "single points of a molecule or a capped cluster in HSE06-D3(BJ), ωB97M-V, r²SCAN+rVV10, in a triple-zeta basis, in PySCF, 2 runs (17 atoms): 132 to 143 s each on 16 vCPUs (AMD EPYC).", "single points of a molecule or a capped cluster in HSE06-D3(BJ), ωB97M-V, r²SCAN+rVV10, in a triple-zeta basis, in PySCF, 2 runs (3 to 14 atoms): 18 to 74 s each on 8 vCPUs (AMD EPYC)."]}